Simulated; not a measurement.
{"material": "amorphous SiO₂/largely crystalline HfO₂ with an oxide layer of 75% Te and 25% Ga", "family": "dipole layers between amorphous silica and largely crystalline hafnia", "design": {"dopant": "Ga", "codopant": "Te", "share": 75}, "added_cations_1e14_per_cm2": {"Ga": 1.81, "Te": 5.44}, "method": "Learned potentials made this structure. NEP89 quenched the two films, and PET-MAD relaxed them, and then, with every mass set to 25 u, melted the middle of the stack at 5000 K, held it at 3200 K for 4.5 ps, cooled it to 1400 K in 9 ps and then to 100 K, and relaxed it. r²SCAN at 500 eV (PAW, Γ point, dipole correction) then relaxed it for up to 12 steps, towards 0.12 eV/Å. Atoms tagged 0 stayed where the potentials put them, and those tagged 2 moved as one body. The undoped stacks' and crystalline oxides' values were calculated beforehand in the DFT code, with the same PAW files. A threshold shift is the vacuum step of a blank, which is the same stack with a layer of HfO₂, less this stack's.", "check_against_measurements": "This method missed its check: for six elements, differences between mean shifts were 0.32 V off, where 0.25 was allowed and predicting no change gives 0.44. That supports a large change's direction, and not its size. The other quantities are unchecked. No measured shift was compared for Ga. No measured shift was compared for Te.", "limits": "There is no silicon channel, gate metal or fixed charge, and the layer was put at the interface by hand. The potentials have no explicit long-range electrostatics. PET-MAD's energies favour large dipoles more than r²SCAN's do, so it probably exaggerates differences between layers. The slab's free faces can set its gap. The melt's height is fixed by an assumed volume for each oxide, which the added thickness mostly repeats.", "note": "This is one small glass. Its step scatters from glass to glass by 0.6 to 1.2 V, depending on the layer, so only the mean of many is a prediction. A state's shares are as the DFT code divides it among the atoms, and another division would give other shares.", "zero_of_the_shifts": "The blank only adds HfO₂ to HfO₂, which should shift nothing, yet its vacuum step lies 0.26 ± 0.05 V from that of the stack with no layer, for an unknown cause. So the zero of these shifts is unsure by about that much, and those from the blank were mostly more negative than the measured ones.", "threshold_shift_of_all_cells_V": {"mean": -0.64, "standard_error": 0.068, "cells": 127, "mean_from_the_stack_with_no_layer": -0.374}, "r2SCAN": {"vacuum_step_hafnia_less_silica_eV": -0.2, "slab_gap_eV": 3.371, "highest_filled_state_shares": {"O": 0.75, "Si": 0.0, "Hf": 0.03, "Ga": 0.01, "Te": 0.21}, "lowest_empty_state_shares": {"O": 0.47, "Si": 0.05, "Hf": 0.0, "Ga": 0.0, "Te": 0.48}, "threshold_shift_V": -1.262, "largest_force_left_eV_per_angstrom": 0.093, "dopants": {"Ga": {"effective_coordination_number": 3.91, "oxygen_bond_angstrom": 1.878, "share_of_its_oxygens_on_Si": 0.12, "share_of_its_oxygens_on_Hf": 0.62}, "Te": {"effective_coordination_number": 3.37, "oxygen_bond_angstrom": 1.935, "share_of_its_oxygens_on_Si": 0.44, "share_of_its_oxygens_on_Hf": 0.22}}, "Si_O_Si_bridges": 42, "oxygens_on_one_Si": 12, "O_O_bonds": 0}, "structure_from_the_learned_potentials": {"cell_angstrom": [10.5, 10.5, 30.0], "elements": "O Si O O O O O O O O O O O Si Si Si O O Si Si O O O O Si Si O Si Si O Si O Si O O O O Si O Si Si O O O Si O O O O O Si O O O O O O O Si O Si O Si O O Si Si Si Si O O O Hf O O Hf Hf O O O O O O O O O O O O Hf O O O Hf O Hf O O O O O O Hf O Hf O O Hf Hf Hf O O Hf O O O Hf Hf O O O O Hf O Hf Hf O Hf O Hf O Hf O O Hf Hf O O O Hf O O O Hf O Ga O O O Te Ga Te Te O Te O O O O O O O O O O Te Te", "tags": "01100111000100001100110111110001100100111000001010010110000111100011001111121122222111212221111211212221112211212222112211212122112221122211121211111111111111111111111", "positions_angstrom": [[9.02, 7.674, 6.259], [1.024, 1.16, 14.17], [3.671, 7.868, 10.449], [6.569, 7.898, 8.869], [5.704, 0.952, 7.911], [2.784, 8.695, 12.747], [8.635, 4.072, 14.667], [2.186, 1.799, 9.959], [7.184, 9.766, 6.322], [5.627, 4.313, 5.693], [6.888, 3.154, 7.578], [1.137, 3.518, 11.799], [9.786, 10.264, 6.219], [10.114, 6.482, 6.597], [3.222, 9.884, 6.54], [6.782, 3.162, 5.95], [4.659, 8.644, 14.588], [8.855, 6.515, 15.076], [4.653, 4.762, 6.959], [9.652, 3.538, 6.234], [5.736, 6.193, 10.61], [1.045, 7.084, 10.883], [3.261, 10.345, 8.091], [5.491, 2.669, 9.963], [4.592, 5.645, 11.602], [2.483, 6.808, 10.113], [2.185, 9.869, 10.428], [9.653, 5.329, 14.307], [9.175, 4.836, 8.856], [6.327, 1.685, 5.459], [5.993, 0.391, 6.387], [4.698, 10.062, 11.474], [3.381, 9.181, 11.325], [0.166, 2.249, 6.092], [3.303, 5.57, 6.534], [9.768, 5.301, 12.668], [5.41, 5.811, 7.925], [2.508, 6.942, 6.951], [6.928, 9.766, 13.069], [5.095, 2.684, 11.537], [7.749, 8.815, 9.59], [2.224, 7.022, 8.544], [3.272, 8.268, 6.459], [9.987, 6.098, 8.189], [8.67, 9.215, 6.75], [1.891, 0.118, 5.918], [8.717, 7.967, 10.676], [4.352, 3.371, 7.795], [6.129, 1.568, 12.122], [10.084, 5.055, 5.787], [0.534, 0.724, 6.622], [9.809, 4.369, 10.231], [1.067, 7.062, 6.24], [10.221, 8.034, 13.24], [5.204, 4.206, 12.076], [8.748, 9.251, 8.371], [8.274, 3.358, 5.378], [9.363, 3.619, 7.817], [5.638, 2.512, 8.384], [3.572, 2.32, 11.985], [6.257, 10.442, 11.805], [4.3, 6.532, 12.938], [10.054, 3.987, 11.763], [4.597, 10.316, 5.819], [0.81, 0.624, 8.251], [6.348, 6.304, 9.125], [2.018, 2.178, 11.532], [3.551, 7.711, 13.868], [2.168, 0.381, 9.141], [7.698, 5.417, 9.12], [0.663, 5.168, 14.839], [3.186, 5.457, 10.72], [0.101, 9.248, 19.359], [7.317, 2.238, 20.99], [7.357, 8.202, 20.942], [2.017, 0.783, 24.189], [7.254, 8.964, 19.017], [4.649, 3.164, 14.707], [3.766, 7.182, 24.621], [3.766, 9.989, 24.562], [7.265, 9.99, 24.57], [7.268, 1.932, 24.62], [3.766, 4.739, 24.567], [0.154, 8.295, 21.006], [8.982, 4.995, 19.485], [8.77, 10.31, 19.372], [9.006, 4.786, 22.613], [3.746, 5.792, 20.488], [9.015, 7.507, 22.806], [9.015, 0.785, 24.192], [5.515, 10.034, 22.608], [3.865, 2.913, 21.011], [7.517, 8.264, 17.024], [4.012, 9.389, 19.204], [2.028, 8.619, 19.102], [2.017, 6.034, 24.194], [1.828, 6.006, 18.53], [7.047, 5.668, 20.669], [9.005, 10.034, 22.608], [7.08, 2.445, 15.933], [7.264, 4.741, 24.575], [5.515, 4.785, 22.613], [5.517, 0.784, 24.193], [6.075, 2.963, 18.787], [5.451, 1.808, 20.309], [10.086, 1.806, 14.585], [3.766, 1.93, 24.619], [0.267, 3.37, 23.094], [1.479, 6.198, 16.49], [2.137, 6.897, 20.386], [2.014, 4.781, 22.611], [10.31, 5.22, 17.274], [3.768, 8.619, 23.091], [2.017, 2.255, 22.802], [5.516, 7.506, 22.808], [2.014, 10.03, 22.606], [5.424, 6.729, 20.766], [8.884, 6.509, 20.78], [0.264, 9.989, 24.559], [0.267, 7.182, 24.619], [3.788, 8.334, 20.993], [0.587, 0.536, 20.104], [0.267, 8.618, 23.09], [5.912, 10.45, 19.418], [7.266, 3.375, 23.097], [9.195, 1.609, 20.413], [7.268, 7.183, 24.622], [3.767, 3.37, 23.093], [0.217, 2.992, 20.976], [0.426, 4.465, 19.104], [0.268, 1.93, 24.619], [9.015, 6.036, 24.197], [5.519, 2.257, 22.808], [0.441, 5.814, 20.681], [8.702, 6.5, 17.134], [5.517, 6.035, 24.198], [9.016, 2.258, 22.806], [0.265, 4.74, 24.565], [3.846, 9.468, 17.171], [2.083, 1.988, 20.469], [1.817, 3.05, 18.909], [2.016, 7.504, 22.804], [0.214, 7.865, 16.517], [7.266, 8.624, 23.094], [1.32, 1.085, 12.54], [7.704, 3.896, 18.726], [7.346, 5.134, 17.399], [9.079, 7.641, 18.973], [4.591, 1.521, 16.97], [4.31, 10.481, 15.688], [10.423, 8.875, 15.012], [2.9, 3.92, 14.497], [8.32, 2.322, 14.09], [6.242, 10.308, 15.779], [5.491, 3.178, 16.594], [3.556, 0.676, 19.924], [2.124, 2.178, 14.832], [2.551, 7.119, 14.949], [5.475, 7.851, 19.059], [1.172, 10.202, 14.804], [2.856, 4.59, 16.23], [9.074, 2.79, 12.26], [8.79, 9.741, 15.035], [9.126, 2.649, 18.783], [7.104, 10.054, 10.437], [10.409, 8.537, 11.483], [7.144, 8.81, 14.951]]}, "structure_after_r2SCAN": {"cell_angstrom": [10.5, 10.5, 30.0], "elements": "O Si O O O O O O O O O O O Si Si Si O O Si Si O O O O Si Si O Si Si O Si O Si O O O O Si O Si Si O O O Si O O O O O Si O O O O O O O Si O Si O Si O O Si Si Si Si O O O Hf O O Hf Hf O O O O O O O O O O O O Hf O O O Hf O Hf O O O O O O Hf O Hf O O Hf Hf Hf O O Hf O O O Hf Hf O O O O Hf O Hf Hf O Hf O Hf O Hf O O Hf Hf O O O Hf O O O Hf O Ga O O O Te Ga Te Te O Te O O O O O O O O O O Te Te", "tags": "01100111000100001100110111110001100100111000001010010110000111100011001111121122222111212221111211212221112211212222112211212122112221122211121211111111111111111111111", "positions_angstrom": [[9.02, 7.674, 6.259], [1.177, 1.063, 14.186], [3.719, 7.847, 10.392], [6.569, 7.898, 8.869], [5.704, 0.952, 7.911], [2.898, 8.709, 12.679], [8.908, 3.941, 14.614], [2.231, 1.797, 9.924], [7.184, 9.766, 6.322], [5.627, 4.313, 5.693], [6.888, 3.154, 7.578], [1.263, 3.492, 11.711], [9.786, 10.264, 6.219], [10.114, 6.482, 6.597], [3.222, 9.884, 6.54], [6.782, 3.162, 5.95], [4.829, 8.43, 14.463], [9.316, 6.389, 15.036], [4.653, 4.762, 6.959], [9.652, 3.538, 6.234], [5.762, 6.167, 10.614], [1.1, 7.057, 10.87], [3.261, 10.345, 8.091], [5.542, 2.654, 9.955], [4.603, 5.57, 11.555], [2.525, 6.784, 10.097], [2.245, 9.867, 10.415], [9.963, 5.157, 14.21], [9.175, 4.836, 8.856], [6.327, 1.685, 5.459], [5.993, 0.391, 6.387], [4.822, 10.023, 11.395], [3.483, 9.177, 11.258], [0.166, 2.249, 6.092], [3.303, 5.57, 6.534], [9.893, 5.223, 12.584], [5.41, 5.811, 7.925], [2.508, 6.942, 6.951], [7.078, 9.724, 13.027], [5.179, 2.616, 11.533], [7.784, 8.78, 9.592], [2.224, 7.022, 8.544], [3.272, 8.268, 6.459], [9.987, 6.098, 8.189], [8.67, 9.215, 6.75], [1.891, 0.118, 5.918], [8.761, 7.91, 10.646], [4.352, 3.371, 7.795], [6.237, 1.528, 12.091], [10.084, 5.055, 5.787], [0.534, 0.724, 6.622], [9.848, 4.323, 10.186], [1.067, 7.062, 6.24], [10.358, 7.995, 13.172], [5.232, 4.149, 12.046], [8.748, 9.251, 8.371], [8.274, 3.358, 5.378], [9.363, 3.619, 7.817], [5.638, 2.512, 8.384], [3.665, 2.193, 11.938], [6.375, 10.403, 11.791], [4.242, 6.414, 12.886], [10.17, 3.906, 11.692], [4.597, 10.316, 5.819], [0.81, 0.624, 8.251], [6.348, 6.304, 9.125], [2.099, 2.127, 11.512], [3.597, 7.668, 13.769], [2.168, 0.381, 9.141], [7.698, 5.417, 9.12], [1.012, 4.955, 14.591], [3.232, 5.409, 10.626], [0.452, 8.835, 18.82], [7.686, 1.877, 20.613], [7.667, 7.87, 20.599], [2.364, 0.429, 23.8], [7.562, 8.659, 18.715], [4.859, 2.905, 14.571], [4.113, 6.828, 24.231], [4.113, 9.635, 24.172], [7.612, 9.637, 24.18], [7.615, 1.578, 24.23], [4.113, 4.386, 24.177], [0.494, 7.923, 20.568], [9.278, 4.78, 18.973], [9.118, 9.959, 18.972], [9.353, 4.432, 22.224], [4.074, 5.438, 20.154], [9.362, 7.154, 22.416], [9.362, 0.432, 23.802], [5.862, 9.68, 22.218], [4.186, 2.556, 20.631], [7.761, 7.849, 16.752], [4.324, 9.019, 18.876], [2.41, 8.194, 18.797], [2.364, 5.68, 23.804], [2.116, 5.626, 18.265], [7.404, 5.31, 20.32], [9.352, 9.681, 22.218], [7.304, 2.237, 15.822], [7.611, 4.388, 24.185], [5.862, 4.432, 22.223], [5.864, 0.43, 23.803], [6.357, 2.606, 18.536], [5.763, 1.396, 20.07], [10.21, 1.621, 14.625], [4.113, 1.576, 24.23], [0.614, 3.016, 22.704], [1.726, 6.026, 16.311], [2.442, 6.534, 20.105], [2.361, 4.428, 22.221], [10.624, 4.932, 16.938], [4.115, 8.266, 22.701], [2.364, 1.901, 22.412], [5.863, 7.153, 22.418], [2.361, 9.676, 22.217], [5.753, 6.364, 20.393], [9.246, 6.18, 20.45], [0.611, 9.636, 24.169], [0.614, 6.828, 24.23], [4.144, 7.952, 20.649], [0.946, 0.158, 19.597], [0.614, 8.265, 22.7], [6.23, 10.108, 19.097], [7.613, 3.021, 22.707], [9.564, 1.199, 20.032], [7.615, 6.83, 24.232], [4.114, 3.017, 22.704], [0.563, 2.612, 20.59], [0.73, 4.066, 18.771], [0.615, 1.577, 24.229], [9.362, 5.682, 23.807], [5.866, 1.904, 22.418], [0.725, 5.402, 20.36], [8.903, 6.047, 17.047], [5.864, 5.681, 23.808], [9.363, 1.905, 22.416], [0.612, 4.386, 24.175], [3.983, 9.284, 16.894], [2.411, 1.603, 20.074], [2.142, 2.685, 18.516], [2.363, 7.15, 22.414], [0.555, 7.875, 16.678], [7.613, 8.27, 22.704], [1.406, 1.06, 12.539], [7.976, 3.528, 18.523], [7.479, 4.733, 17.165], [9.325, 7.304, 18.68], [4.864, 1.264, 16.815], [4.611, 10.282, 15.481], [10.727, 8.698, 15.032], [3.163, 3.729, 14.33], [8.501, 2.201, 14.048], [6.502, 9.961, 15.757], [5.706, 2.954, 16.51], [3.9, 0.278, 19.673], [2.26, 2.102, 14.845], [2.464, 7.23, 14.794], [5.794, 7.51, 18.699], [1.389, 10.095, 14.77], [3.233, 4.619, 15.959], [9.263, 2.674, 12.206], [9.051, 9.513, 15.026], [9.466, 2.362, 18.474], [7.205, 10.053, 10.406], [10.458, 8.505, 11.435], [7.453, 8.551, 14.856]]}, "run_times": ["melt and quench of 2 cells with the learned potential PET-MAD, 64 runs (167 atoms): 2,304 to 5,700 s each on 4 vCPUs (AMD EPYC, Intel Xeon).", "r²SCAN relaxation, 128 runs (167 atoms): 124 to 1,288 s each on 16 vCPUs (AMD EPYC, Intel Xeon).", "HSE06 single point, 3 runs (167 atoms): 437 to 602 s each on 16 vCPUs (AMD EPYC)."]}